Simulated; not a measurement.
{"formula": "CdS", "space_group": "P6_3mc", "property": "an insulator's onset of absorption, refractive index and limiting solar efficiency", "method": {"name": "an absorption spectrum, starting from the crystal as relaxed in r²SCAN+rVV10", "program": "dft", "settings": {"gap": "G0W0", "wavelength": 589, "thickness": 500}, "run_in": "r²SCAN+rVV10", "by_quantity": ["optical gap: r²SCAN+rVV10 with independent particles and G₀W₀'s gap, where absorption reaches 1 per μm", "band gap: G₀W₀ from r²SCAN", "birefringence: r²SCAN+rVV10 with independent particles and G₀W₀'s gap, at 589 nm; in size", "birefringence: r²SCAN+rVV10 with independent particles and G₀W₀'s gap, at long wavelengths; in size", "electronic permittivity: r²SCAN+rVV10 with independent particles and G₀W₀'s gap; a mean over directions", "refractive index: r²SCAN+rVV10 with independent particles and G₀W₀'s gap, at 589 nm; a mean over directions", "refractive index: r²SCAN+rVV10 with independent particles and G₀W₀'s gap, at long wavelengths; a mean over directions"], "in_general": "Direct transitions are summed as independent particles, usually on r²SCAN's bands, and all are moved by one shift, to the chosen method's least direct gap. Excitons, local fields, phonons and spin–orbit coupling are left out. Abbe numbers are typically a quarter too high, and absorption near the edge is often only half the measured. The DFT code gives the shifted dielectric function and the gap's transitions, from few k-points, since it interpolates by k·p theory. Our own scripts work out the absorption, indices, Kane energy and a film's limiting efficiency under NREL's ASTM G173 spectrum.", "caveats": ["A shift to G₀W₀'s gap, with no excitons to draw the absorption back down, tends to make the index and its dispersion too low, most where the gap is wide."]}, "notes": ["A shift to G₀W₀'s gap, with no excitons to draw the absorption back down, tends to make the index and its dispersion too low, most where the gap is wide. Our tests of the index and the Abbe number were with HSE06's gap."], "values": {"photon_energy_at_which_absorption_reaches_1_per_μm_in_eV": 2.51, "height_of_the_onset_of_absorption_above_the_band_gap_in_eV": 0.02, "Kane_energy_of_the_transition_across_the_least_direct_gap_in_eV": 5.65, "spread_of_the_onset_of_absorption_between_polarisations_in_eV": 0.04, "absorption_coefficient_at_589_nm_in_per_μm": 0, "limiting_solar_efficiency_of_a_film_500_nm_thick_in_%": 12.2, "refractive_index_at_589_nm": 2.39, "refractive_index_at_589_nm_if_that_lies_below_the_direct_gap": 2.39, "long-wave_refractive_index_by_independent_particles": 2.25, "electronic_permittivity_by_independent_particles": 5.05, "birefringence_at_589_nm": 0.007, "birefringence_at_589_nm_if_that_lies_below_the_direct_gap": 0.007, "long-wave_birefringence_by_independent_particles": 0.006, "Abbe_number": null, "band_gap_by_G₀W₀_to_which_the_spectrum_is_moved_in_eV": 2.48}, "structure": {"cell": {"a": 4.146, "c": 6.731}, "sites": [["Cd", "2b", "1/3", "2/3", 0], ["S", "2b", "1/3", "2/3", 0.3773]], "relaxed_in": "r²SCAN+rVV10", "starting_structure": "a measured one from the Crystallography Open Database"}, "notes_on_the_results": {"notes": ["Optical spectrum by independent particles, in the DFT code with r²SCAN+rVV10, without excitons, local fields, phonons or spin–orbit coupling. Every transition is moved up by 0.87 eV, which makes the least direct gap the same as in G₀W₀ from r²SCAN, 2.48 eV. That is also its band gap.", "The transition across r²SCAN+rVV10's least direct gap, at Γ, is allowed: its Kane energy 2|p|²/m is 5.65 eV, as a mean over polarisations (8.5 across c and 0.00 along c). That is summed over the 2 transitions within about 0.03 eV of the lowest. Another strong one lies only 0.04 eV higher, and isn't counted.", "Averaged over polarisations, absorption reaches 1 per μm (10⁴ cm⁻¹) at 2.51 eV, which is 0.02 eV above the band gap of 2.48 eV, and 10 per μm at 3.64 eV. At 589 nm (2.10 eV) there is none.", "The polarisations' onsets lie close together: their spread, from where one reaches 1 per μm to where all do, is 0.04 eV.", "Up to 9 eV, the mean ε₂ has peaks of 6.7 at 5.7 eV and 9.0 at 8.0 eV.", "With the ions held, the mean permittivity is 5.05 in the static limit, for a long-wave index of 2.25 and a birefringence of 0.006. At 589 nm the mean refractive index is 2.39, with a birefringence of 0.007. The mean index rises by 0.2146 from 656 to 486 nm, for an Abbe number of 6.5, which doesn't count, since the crystal absorbs at or near those wavelengths.", "Sunlight (AM1.5G) offers 6.4 mA/cm² above the band gap of 2.48 eV, of which a film 500 nm thick on a mirror, with no reflection at its front, absorbs 6.1. With only the radiative loss of a perfect absorber with that gap, the film's efficiency would be 12.2%."]}, "run_times": {"this_calculation": ["G₀W₀@r²SCAN quasiparticle energies with their ground state, 6 runs (4 atoms): from 7 s (2×2×2 k-mesh, 253 bands, 100 eV screening cutoff) to 10 min (2×2×2 k-mesh, 1,846 bands, 400 eV screening cutoff) on 4 vCPUs (Intel Xeon), summing to 17 min.", "r²SCAN+rVV10 single point with band energies (4 atoms, 144 k-points, bands at 23 k-points): 4 s on 4 vCPUs (Intel Xeon).", "r²SCAN+rVV10 single point with independent-particle optics, 2 runs (4 atoms, 245 k-points): 7 s (1 k-point for the optics, 8 empty bands) and 28 s (19 empty bands) on 4 vCPUs (Intel Xeon).", "Together these used 71 vCPU-minutes."]}}